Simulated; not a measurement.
{"formula": "Ba2LaSbO6", "space_group": "R-3", "property": "point defect", "of": {"defect": "W on Sb's site"}, "method": {"name": "r²SCAN supercell at one k-point, searched from several starting structures in PBEsol, corrected for its size, and set against HSE06's band edges", "program": "VASP 6.6.1, with our DFT code for the band edges and the permittivity, and pydefect 0.10.1 for the correction", "known_error": "Twenty donors' levels were 0.15 eV from measured ones on average, but the seven deeper than 0.1 eV were 0.4 off and the worst 1.4; formation energies were 0.5 eV off for Schottky and Frenkel pairs, nearly all in halides, and a like calculation of neutral oxygen vacancies was 0.8 eV off."}, "notes": ["Charges from +1 to −3 were calculated, in a supercell of 60 atoms whose images lie 10.5 Å apart. There, at one mean-value k-point, away from Γ, VASP relaxed 23 defect structures with PBEsol, and then, with r²SCAN, the best at each charge that the defect held. A relaxation stops, often at its first step in the second functional, once it is predicted to gain under 4 meV more in the first or 8 meV in the second, and that gain is counted. One that runs out of steps may have up to 50 meV left. The size correction (after Kumagai and Oba) uses a static permittivity of 20 to 27 by axis.", "Each charge's spin was chosen at a k-point that splits degenerate levels, and in PBEsol unless another came close there, so a higher one may be the true one. Only the nearest neighbours are listed, so longer bonds may be left out.", "The remaining notes are on the crystal's structure and ground state.", "The gap in r²SCAN is typically 20 to 30% too narrow, by our tests."], "caution": "Some of these results are doubtful; see the notes after them.", "structure": {"cell": {"a": 6.14, "c": 14.852}, "sites": [["Ba", "6c", 0, 0, 0.2517], ["La", "3a", 0, 0, 0], ["Sb", "3b", 0, 0, 0.5], ["O", "18f", 0.031, 0.4669, 0.2441]], "relaxed_in": "r²SCAN", "starting_structure": "a calculated one from the Materials Project"}, "values": {"stable_charges": null, "transition_levels": null}, "ground_state": {"method": "r²SCAN", "program": "our DFT code", "energy_above_hull_meV_per_atom": 0, "magnetic_order": "none"}, "notes_on_the_results": {"notes": ["The band edges are HSE06's, by our DFT code, 5.9 eV apart. Aligned by the mean electrostatic potential, HSE06's valence-band top lies 0.77 eV below r²SCAN's, and its conduction-band bottom 0.24 eV above r²SCAN's, whose gap is 4.85 eV with the supercell's settings. These values leave out spin–orbit coupling, which hardly changes the ground state's gap. Unless it is said below, a deep level stays put while those edges move, so its depth changes by that edge's shift.", "The defect's levels aren't settled, since at a charge of −3 the whole cell rearranged. Started from the same rearrangement, the perfect supercell gains nothing that matters in PBEsol, so the rearrangement is the defect's own, and reaches too far for this cell.", "The study goes on without counting those runs of the defect, so none of the numbers below is settled. That leaves no calculated state at a charge of −3, though one there may be stable. It may lie far lower, so any formation energy below may be far too high, and any charge beyond those that were calculated is a guess. As the Fermi level rises through the gap, the defect's charge goes from +1 to 0, then −1, then −2. (+1/0) lies 4.13 eV above the valence-band top and 1.73 eV below the conduction-band bottom. (0/−1) lies 4.58 eV above the valence-band top and 1.27 eV below the conduction-band bottom. (−1/−2) lies 5.17 eV above the valence-band top and 0.69 eV below the conduction-band bottom. A missing state could only deepen the donor level.", "At a charge of +1, it has 6 O at 1.94 Å, where Sb had 6 O at 2.00 Å. At a charge of 0, with one unpaired electron and 86% of the atoms' spin on one W, it has 6 O at 1.97 to 2.01 Å, where Sb had 6 O at 2.00 Å. At a charge of −1, with two unpaired electrons and 86% of the atoms' spin on one W, it has 6 O at 2.03 to 2.07 Å, where Sb had 6 O at 2.00 Å. At a charge of −2, with one unpaired electron and 80% of the atoms' spin on one W, it has 6 O at 1.90 to 2.05 Å, where Sb had 6 O at 2.00 Å, and one O atom has moved 0.8 Å towards the defect's site.", "Formation energy, not settled: 0.35 eV with the Fermi level in mid-gap (−2.58 eV at the valence-band top and −0.41 eV at the conduction-band bottom), under the conditions of growth that favour the defect most, with chemical potentials, counted from the elements at 0 K, of −2.65 eV for W and −0.03 eV for Sb, in equilibrium with solid La₂O₃ from the Materials Project, solid BaSb₃ from the Materials Project, solid Ba₃WO₆ (structure by analogy) and solid Ba₂WO₅ from the Materials Project. Where the energy is below zero, the defect would form until it had moved the Fermi level.", "At a charge of 0 the defect can capture a hole from the valence-band top, which frees 4.13 eV. Its luminescence isn't settled, since its levels aren't, so these numbers are only for information. The atoms then move, by 1.9 amu^½ Å in mass-weighted distance, and give 0.91 eV to phonons, so the emission peaks at 3.22 eV. Of that relaxation, 0.38 eV is the correction for the cell's size, mostly for the ions' polarisation beyond it. The motion and its forces are only those within the cell. By the forces that set off that motion, the phonons' mean energy is 85 meV, and so the Huang–Rhys factor is 11. That makes the band 0.66 eV wide at half its height in the cold, and 0.68 eV at 300 K. The two states' parabolas cross 2.9 eV up, which is the classical barrier to capture without light. Any error in HSE06's gap passes into these energies.", "At a charge of −3 at least one starting structure didn't settle, or rearranged the whole cell, and is left out. Where W has a partly filled d or f shell, its levels are less sure, since r²SCAN misplaces such a shell. Much of the conduction-band bottom lies on La, whose 4f levels r²SCAN misplaces, so the defect's levels are less sure than usual.", "These further numbers aren't settled. A state at a charge of −3 isn't counted, since the whole cell rearranged. If it is counted, then by r²SCAN's own states, at +1, 0, −1, −2 and −3, (−1/−3) lies 0.82 eV below the conduction-band bottom."]}, "run_times": {"this_property": ["Our DFT code, r²SCAN single point (10 atoms, 4×4×4 k-mesh): 7 s on 4 vCPUs (AMD EPYC).", "Our DFT code, HSE06 single point with band energies (10 atoms, 3×3×3 k-mesh, bands at 1 k-point): 16 s on 16 vCPUs (AMD EPYC).", "Our DFT code, r²SCAN single point with band energies (10 atoms, 5×5×5 k-mesh, bands at 4 k-points): 10 s on 4 vCPUs (AMD EPYC).", "Our DFT code, r²SCAN DFPT Γ-point phonons, permittivity and Born charges with their ground state (10 atoms, 4×4×4 k-mesh, further k-points of its own for the field's response): 22 s on 16 vCPUs (AMD EPYC).", "pydefect, finite-size charge corrections, 28 runs: 2 to 3 s each on 4 vCPUs, summing to 63 s.", "Its runs, timed or not, include those on the perfect crystal, and any on an element, but not those behind its hull of competing phases."]}}